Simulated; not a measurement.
{"formula": "Cs2NaVH6", "space_group": "P-3m1", "property": "orbital make-up of the electronic states", "method": {"name": "r²SCAN, with Löwdin's projections of the states", "program": "our DFT code", "known_error": "In our tests on 61 crystals, our DFT code and VASP agreed within 0.05 eV on a centre and 1 point on a share nine times in ten, but another choice of orbitals often changes a share by 10 to 60% of itself, and typically moves a centre by 0.1 eV, or by 0.3 for an early metal's d and 0.7 for a metal's p."}, "notes": ["Our DFT code projects the states on free atoms' orbitals, made orthogonal by Löwdin's method, and our own script averages over energy, so counts and shares are approximate.", "A shell's centre is the mean energy of the middle 80% of its filled states, over all its element's atoms, and its marks are the means around their 10% and 90% points. Its count includes its share of the bonds, so a formally empty shell has one too.", "Energies are from the valence-band top, and states are counted down to −12 eV, or −17 for Cs 5p and V 3d. A shell may have gaps between its marks, so its centre is a mean and needn't be a level. Weight in a distant band can pull a mark far out, and the centre too.", "The shares of the highest filled and the lowest empty state are means over any states that are degenerate with them. Those within 0.3 eV can differ, since a flatter band nearby can outweigh that state.", "The rest of the states lies in shells that aren't named, such as most elements' outer s, or in no orbital, as between the atoms. Most metals' empty p shells aren't projected on, so their neighbours' counts and shares take in part of that weight.", "The empty d shell of Cs isn't projected on, so the other atoms' shares take in part of that weight.", "These states are calculated without spin–orbit coupling, which would split Cs 5p.", "The remaining notes are on the crystal's structure and ground state.", "r²SCAN can choose the wrong magnetic order, or give one to a crystal that really has none."], "caution": "The crystal's structure or ground state is in some doubt; see the notes after the results.", "structure": {"cell": {"a": 6.404, "c": 5.701}, "sites": [["Cs", "2d", "1/3", "2/3", 0.2913], ["Na", "1a", 0, 0, 0], ["V", "1b", 0, 0, 0.5], ["H", "6i", 0.1314, 0.8686, 0.6908]], "relaxed_in": "r²SCAN", "starting_structure": "a calculated one from the Alexandria database"}, "values": {"filled_shells": {"Cs 5p": {"electrons_per_atom": 6.0, "centre_eV": -8.6, "lower_mark_eV": -8.8, "upper_mark_eV": -8.4}, "V 3d": {"electrons_per_atom": 3.6, "centre_eV": -1.07, "lower_mark_eV": -2.5, "upper_mark_eV": 0.0}, "H 1s": {"electrons_per_atom": 1.5, "centre_eV": -2.15, "lower_mark_eV": -3.9, "upper_mark_eV": -1.5}}, "shares_within_0.3_eV_of_the_valence_band_top_percent": {"V 3d": 96, "H 1s": 2, "the rest": 2}, "shares_within_0.3_eV_of_the_conduction_band_bottom_percent": {"V 3d": 96, "the rest": 3}, "shares_of_the_highest_filled_state_percent": {"V 3d": 95, "H 1s": 3, "the rest": 2}, "shares_of_the_lowest_empty_state_percent": {"V 3d": 95, "the rest": 5}}, "ground_state": {"method": "r²SCAN", "program": "our DFT code", "energy_above_hull_meV_per_atom": 55, "magnetic_order": "antiferromagnetic"}, "notes_on_the_results": {"notes": ["The highest energy at which Cs 5p holds most of the states is −8.36 eV, and the next band begins 3.60 eV above that.", "The remaining notes are on the crystal's structure and ground state.", "In its magnetic order, a distortion strains the crystal by up to 0.8% and shifts atoms by up to 0.02 Å, which is averaged out in the structure that is given.", "Without a U, the gap in r²SCAN of a compound with moments on an open d shell can be several times too narrow."]}, "run_times": {"this_property": ["Our DFT code, r²SCAN single point with density of states (20 atoms, 5×5×5 k-mesh, 10×10×10 k-mesh for the density of states, spin-polarised): 1.9 min on 16 vCPUs (Intel Xeon)."]}}